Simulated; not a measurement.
{"formula": "CaAcTcN4", "space_group": "P2_1/m", "property": "effective masses", "method": {"name": "r²SCAN without spin–orbit coupling or phonons, as the bare bands' conductivity masses, averaged over each edge's carriers at 300 K", "program": "The DFT code and BoltzTraP2 26.3.1", "known_error": "In our tests against HSE06 with spin–orbit coupling, r²SCAN's mean masses were 8% off for the electrons of 12 semiconductors and 13% off for the holes of nine, which were mostly too light."}, "notes": ["A carrier's mass is the harmonic mean over directions.", "The distance to the next band is the least at one k-point, among the states within 0.1 eV of the edge.", "Coordinates of k are in the reciprocal axes of the conventional cell.", "The remaining notes are on the crystal's structure and ground state.", "The gap in r²SCAN is typically 20 to 30% too narrow, by our tests."], "values": {"electron_mass_mₑ": 1.3, "electron_masses_by_direction_mₑ": {"along b": 0.83, "along c": 1.4, "normal to the bc plane": 3.0}, "electron_density_of_states_mass_mₑ": 1.6, "effective_density_of_conduction_states_at_300_K_per_cm3": 5e+19, "conduction_bottom_at": "Γ", "distance_to_the_next_conduction_band_eV": 0.71, "hole_mass_mₑ": 2.0, "hole_masses_by_direction_mₑ": {"along b": 0.77, "at 2° from a": 5.4, "at 2° from the normal to the ab plane": 26}, "hole_density_of_states_mass_mₑ": 4.3, "effective_density_of_valence_states_at_300_K_per_cm3": 2.2e+20, "valence_top_at": "near k = (0.51, 0, −0.19)", "distance_to_the_next_valence_band_eV": 0.26}, "structure": {"cell": {"a": 5.852, "b": 5.878, "c": 7.142, "beta": 109.3}, "sites": [["Ca", "2e", 0.1906, 0.25, 0.0259], ["Ac", "2e", 0.2818, 0.25, 0.5635], ["Tc", "2e", 0.7471, 0.25, 0.1853], ["N", "2e", 0.5476, 0.25, 0.3334], ["N", "2e", 0.5757, 0.25, 0.9305], ["N", "4f", 0.0485, 0.5099, 0.7488]], "relaxed_in": "r²SCAN", "starting_structure": "a calculated one from the Alexandria database"}, "ground_state": {"method": "r²SCAN", "program": "dft", "energy_above_hull_meV_per_atom": 0, "magnetic_order": "none"}, "run_times": {"this_property": ["r²SCAN single point with band energies, 5 runs (14 atoms, 40 k-points): from 17 s (bands at 77 k-points) to 38 s (bands at 320 k-points) on 16 vCPUs (Intel Xeon), summing to 2.5 min.", "r²SCAN single point with band energies (14 atoms, 40 k-points, bands at 1 k-point): 14 s on 4 vCPUs (Intel Xeon).", "BoltzTraP2, band interpolation and Boltzmann transport (14 atoms, 4 bands, 578 irreducible k-points): 8 s on 4 vCPUs (Intel Xeon).", "Together these used 41 vCPU-minutes."]}}